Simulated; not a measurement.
{"formula": "SrCaPd2", "space_group": "P4/mmm", "property": "electric field gradients and quadrupole couplings", "method": {"name": "r²SCAN", "program": "our DFT code", "known_error": "In our tests on 74 crystals, 83 quadrupole couplings of various elements lay typically 10% from the measured ones, and within 25% four times in five, though small ones can be far off."}, "notes": ["The gradients are for atoms at rest. Vzz is the tensor's principal value of largest size. A coupling is the size of eQVzz/h, for the isotope's tabulated quadrupole moment Q (Stone, IAEA, INDC(NDS)-0833, 2021).", "The gradient at Pd is what is left of large parts that cancel. In our repeats of gradients over 0.3 × 10²¹ V/m² that passed our other checks, our DFT code's and VASP's sizes differed by over a quarter at 3 of 36 sites of Pd and 12 of 55 of Pt."], "caution": "Some of these results are doubtful; see the notes after them.", "structure": {"cell": {"a": 5.105, "c": 3.601}, "sites": [["Sr", "1a", 0, 0, 0], ["Ca", "1c", 0.5, 0.5, 0], ["Pd", "2e", 0, 0.5, 0.5]], "relaxed_in": "r²SCAN", "starting_structure": "a calculated one from the Alexandria database"}, "values": {"sites": {"Sr": {"Vzz_1e21_V_per_m2": 2.13, "asymmetry": 0.0, "isotope": "87Sr", "quadrupole_coupling_size_MHz": 15.7, "highest_NQR_line_MHz": 2.61}, "Ca": {"Vzz_1e21_V_per_m2": -0.62, "asymmetry": 0.0, "Vzz_axis": "along c", "isotope": "43Ca", "quadrupole_coupling_size_MHz": 0.611, "highest_NQR_line_MHz": 0.131}, "Pd": {"Vzz_1e21_V_per_m2": 1.79, "asymmetry": 0.75, "isotope": "105Pd", "quadrupole_coupling_size_MHz": 28.5, "highest_NQR_line_MHz": 7.86}}}, "ground_state": {"method": "r²SCAN", "program": "our DFT code", "energy_above_hull_meV_per_atom": 67, "magnetic_order": "none"}, "notes_on_the_results": {"notes": ["At Sr and Pd, a coarser mesh of k-points may change the gradient by up to a quarter, or by 0.04 × 10²¹ V/m² where it is small.", "The remaining notes are on the crystal's structure and ground state.", "Another structure of this formula, one from Alexandria in space group Amm2, lies 51 meV per atom below the crystal."]}, "run_times": {"this_property": ["Our DFT code, r²SCAN single point with electric field gradients (4 atoms, 10,752 k-points): 24 s on 16 vCPUs (Intel Xeon).", "Our DFT code, r²SCAN single point with electric field gradients (4 atoms, 4,096 k-points): 36 s on 4 vCPUs (Intel Xeon).", "Together these used 8.8 vCPU-minutes."]}}